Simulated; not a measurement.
{"formula": "Pd5Se8", "space_group": "F-43m", "property": "optical response and colour of a metal", "method": {"name": "r²SCAN", "program": "dft", "known_error": "In our tests on 21 metals, its reflectance near 633 nm missed the measured one by 4 percentage points in the median, but by 19 to 28 in copper, TiN and AuAl₂, and in an earlier test by 38 in VN."}, "notes": ["The spectrum is that of independent particles, without local fields or spin–orbit coupling. The free electrons' damping isn't calculated, but taken as 0.1 eV. The transitions between bands are smeared by 0.1 eV, and their lifetimes, which would smooth peaks and dips, are left out.", "A reflectance is a flat surface's at normal incidence, and the colour is that of its mirror reflection in daylight. They and ε are means over polarisations. The film is free-standing and has that mean ε, and the sunlight is AM1.5G. The sphere is far smaller than the wavelength, and a value for a range is a mean over photon energy. The dip is the lowest clear local minimum from 390 to 750 nm, and its place is only rough.", "The lowest plasmon is taken as the first energy at which ε₁ rises through zero with an ε₂ under 2, or under 5 if that zero is sharp. The strongest peak of energy loss can lie far higher. Over 8 eV ε₁ often grazes zero, so the plasmon can be many eV wide, and another zero could have counted. Its energy hasn't been tested against measurement."], "values": {"unscreened_plasma_energy_of_free_electrons_eV": 1.48, "lowest_plasmon_eV": 19.13, "interband_onset_eV": null, "reflectance_percent": {"450 nm": 53, "550 nm": 53, "633 nm": 57, "650 nm": 56}, "permittivity_at_633_nm": {"ε1": -0.82, "ε2": 24}, "dip_in_reflectance": {"wavelength_nm": 520, "reflectance_percent": 48}, "interband_ε2": {"0.5 eV": 17, "0.75 eV": 28, "1 eV": 35, "1.25 eV": 22, "1.5 eV": 30, "2 eV": 23, "3 eV": 13, "5 eV": 3.7}, "plasmonic_quality_−ε1/ε2_at_633_nm": 0.03, "colour_CIELAB": {"L*": 78, "a*": 5, "b*": 1, "C*": 5}, "sunlight_absorbed_by_an_opaque_piece_percent": 46, "daylight_through_a_10_nm_film_percent": 26, "absorption_of_a_small_sphere_in_water_um2_per_um3": {"400 to 700 nm": 16, "700 to 1350 nm": 4.2}, "mean_interband_ε2_from_800_to_2500_nm": 27}, "structure": {"cell": {"a": 10.49}, "sites": [["Pd", "4a", 0, 0, 0], ["Pd", "16e", 0.3768, 0.3768, 0.3768], ["Se", "16e", 0.1359, 0.1359, 0.1359], ["Se", "16e", 0.6158, 0.6158, 0.6158]], "relaxed_in": "r²SCAN", "starting_structure": "a calculated one from the Alexandria database"}, "ground_state": {"method": "r²SCAN", "program": "dft", "energy_above_hull_meV_per_atom": 45, "magnetic_order": "none"}, "notes_on_the_results": {"notes": ["The mean ε₁ first rises through zero at 0.19 eV, but with an ε₂ of 44 that is too damped to count as a plasmon. The lowest zero that is sharp, or has little loss, is the plasmon at 19.13 eV.", "Up to 8 eV, the mean ε₂ of the transitions between bands has local peaks of 35 at 1.0 eV, 30 at 1.5 eV and 5.0 at 4.4 eV. It is already over 1 at 0.3 eV, the lowest energy that is looked at, so no onset is given. A clear window, in which it stays under 1 just above the plasmon, is looked for only where the plasmon lies under 5 eV.", "Between 0.5 and 5 eV, a small sphere of it in water absorbs with its most prominent peak at 3.87 eV, where its cross-section for each volume is 95 μm² per μm³ and ε is −2.2 + 3.9i. The sphere's plasmon needs ε₁ near −3.5 and a small ε₂."]}, "run_times": {"this_property": ["r²SCAN single point with independent-particle optics (13 atoms, 6×6×6 k-mesh, 107 empty bands): 20 min on 4 vCPUs (AMD EPYC)."]}}